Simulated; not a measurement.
{"formula": "Rb4Mg3H10", "space_group": "Cmce", "property": "point defect", "of": {"defect": "interstitial Li"}, "method": {"name": "HSE06 supercell at one k-point, with the atoms held where r²SCAN left them after a search in PBEsol, and corrected for its size", "program": "VASP 6.6.1, with our DFT code for the band gap and the permittivities, and pydefect 0.10.1 for the correction"}, "notes": ["Charges from +1 to −1 were calculated, in a supercell of 102 atoms whose images lie 11.4 Å apart. There, at one mean-value k-point, away from Γ, VASP relaxed eight defect structures with PBEsol, and then, with r²SCAN, the best at each charge that the defect held. A relaxation stops, often at its first step in the second functional, once it is predicted to gain under 4 meV more in the first or 8 meV in the second, and that gain is counted. One that runs out of steps may have up to 50 meV left. The size correction (after Kumagai and Oba) uses a static permittivity of 6.8 to 10.8 by axis.", "A charge more negative than 0 would be unusual for this defect, and isn't counted.", "Each charge's spin was chosen at a k-point that splits degenerate levels, and in PBEsol unless another came close there, so a higher one may be the true one. Only its likeliest places were calculated, so a lower one may have been missed. Only the nearest neighbours are listed, so longer bonds may be left out.", "The remaining notes are on the crystal's structure and ground state.", "The gap in r²SCAN is typically 20 to 30% too narrow, by our tests."], "caution": "Some of these results are doubtful; see the notes after them.", "structure": {"cell": {"a": 6.004, "b": 14.091, "c": 13.393}, "sites": [["Rb", "8f", 0, 0.04, 0.3611], ["Rb", "8f", 0, 0.243, 0.1042], ["Mg", "4a", 0, 0, 0], ["Mg", "8f", 0, 0.1239, 0.844], ["H", "8e", 0.25, 0.3856, 0.25], ["H", "8f", 0, 0.0252, 0.1447], ["H", "8f", 0, 0.2426, 0.3554], ["H", "16g", 0.2135, 0.0988, 0.9616]], "relaxed_in": "r²SCAN", "starting_structure": "a calculated one from the Materials Project"}, "values": {"host_band_gap_eV": 4.46, "stable_charges": [1, 0], "further_charges_may_be_stable": true, "transition_levels": [{"charges": "+1/0", "above_valence_band_eV": 3.78, "below_conduction_band_eV": 0.68}]}, "ground_state": {"method": "r²SCAN", "program": "our DFT code", "energy_above_hull_meV_per_atom": 0, "magnetic_order": "none"}, "notes_on_the_results": {"notes": ["VASP then ran HSE06 on four of the defect's structures and on the perfect cell, with the atoms held. Those are the states that were stable in r²SCAN or might become so, and the hybrid hasn't tested any other charge. The valence-band top is the perfect cell's highest level, moved by r²SCAN's step from its k-point to the true top, and the gap of 4.5 eV is HSE06's by our DFT code.", "As the Fermi level rises through the gap, the defect's charge seems to go from +1 to 0, then −1. (+1/0) lies 3.78 eV above the valence-band top and 0.68 eV below the conduction-band bottom. (0/−1) isn't settled, and came out 4.38 eV above the valence-band top and 0.09 eV below the conduction-band bottom.", "Counting from the valence-band top, the study from r²SCAN's energies, in the same gap, has (+1/0) at 3.60 eV. That study's energy at a charge of 0 isn't plain r²SCAN's, whose self-interaction tends to spread a carrier. The trapped electron's energy is taken from its orbital, as calculated in the same structure without that carrier. Not all of that study's levels are settled.", "At a charge of +1, it has 3 H at 1.81 to 1.84 Å, and one Rb atom has moved 0.8 Å away from it. At a charge of 0, with one unpaired electron and 80% of the atoms' spin on one Li and four Rb, it has 3 H at 1.89 to 1.96 Å. At a charge of −1, with two unpaired electrons and 71% of the atoms' spin on four Rb and one Li, it has 3 H at 1.91 to 2.03 Å.", "With self-interaction taken out, the study in r²SCAN traps an electron 0.86 eV from the conduction-band bottom, at a charge of 0. Methods can differ by half an eV or more on such a carrier, even on one structure.", "At a charge of −1 the defect has more electrons than its kind usually holds. The extra electrons may be trapped on the host's atoms beside it, and no run shows whether they would be lower if trapped far away.", "No starting structure put a second electron into the first one's distortion, so a state with two may lie lower than any here, which would deepen its level or add one.", "HSE06 often makes so wide a gap too narrow, by a few tenths of an eV or, in the widest, by over 2 eV, so levels may lie further from one edge or both than is given, and one just inside the true gap may be missed."], "on_the_method": {"known_error": "This sort of defect wasn't checked systematically, but donors' levels deeper than 0.1 eV were 0.3 eV from measured ones on average, and anion vacancies' 0.5 eV."}}, "run_times": {"this_property": ["Our DFT code, r²SCAN single point (34 atoms, 16 k-points): 17 s on 4 vCPUs (Intel Xeon).", "Our DFT code, HSE06 single point with band energies (34 atoms, 12 k-points, bands at 4 k-points): 3.0 min on 16 vCPUs (Intel Xeon).", "Our DFT code, r²SCAN single point with band energies (34 atoms, 40 k-points, bands at 4 k-points): 16 s on 16 vCPUs (Intel Xeon).", "Our DFT code, r²SCAN DFPT Γ-point phonons, permittivity and Born charges with their ground state (34 atoms, 16 k-points, further k-points of its own for the field's response): 1.7 min on 16 vCPUs (Intel Xeon).", "pydefect, finite-size charge corrections, 15 runs: 2 to 4 s each on 4 vCPUs, summing to 46 s.", "Its runs, timed or not, include those on the perfect crystal, and the semilocal search for the defect's structures."]}}